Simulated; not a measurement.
{"formula": "ZrPdPt4", "space_group": "Cmcm", "property": "orbital make-up of the electronic states", "method": {"name": "r²SCAN, with Löwdin's projections of the states", "program": "our DFT code", "known_error": "In our tests on 61 crystals, our DFT code and VASP agreed within 0.05 eV on a centre and 1 point on a share nine times in ten, but another choice of orbitals often changes a share by 10 to 60% of itself, and typically moves a centre by 0.1 eV, or by 0.3 for an early metal's d and 0.7 for a metal's p."}, "notes": ["Our DFT code projects the states on free atoms' orbitals, made orthogonal by Löwdin's method, and our own script averages over energy, so counts and shares are approximate.", "A shell's centre is the mean energy of the middle 80% of its filled states, over all its element's atoms, and its marks are the means around their 10% and 90% points. Its count includes its share of the bonds, so a formally empty shell has one too.", "Energies are from the Fermi level, and states are counted down to −12 eV, or −17 for Zr 4d. A shell may have gaps between its marks, so its centre is a mean and needn't be a level. Weight in a distant band can pull a mark far out, and the centre too.", "Densities of states are of both spins, and are converged to about 5%, except beside narrow peaks and in dips. Those at the Fermi level are averaged over about 0.1 eV, so beside a steep edge they take in its tail.", "The rest of the states lies in shells that aren't named, such as most elements' outer s, or in no orbital, as between the atoms. Most metals' empty p shells aren't projected on, so their neighbours' counts and shares take in part of that weight.", "These states are calculated without spin–orbit coupling, which would split Pt 5d."], "structure": {"cell": {"a": 3.949, "b": 11.972, "c": 8.076}, "sites": [["Zr", "4c", 0, 0.1656, 0.25], ["Pd", "4c", 0, 0.8292, 0.25], ["Pt", "4a", 0, 0, 0], ["Pt", "4c", 0, 0.4974, 0.25], ["Pt", "8f", 0, 0.3348, 0.5003]], "relaxed_in": "r²SCAN", "starting_structure": "a calculated one from the Alexandria database"}, "values": {"filled_shells": {"Zr 4d": {"electrons_per_atom": 2.9, "centre_eV": -3.45, "lower_mark_eV": -6.0, "upper_mark_eV": -0.9}, "Pd 4d": {"electrons_per_atom": 9.3, "centre_eV": -2.83, "lower_mark_eV": -5.3, "upper_mark_eV": -0.8}, "Pt 5d": {"electrons_per_atom": 9.0, "centre_eV": -3.34, "lower_mark_eV": -5.6, "upper_mark_eV": -1.0}}, "states_at_the_fermi_level_per_eV_per_atom": 0.57, "mean_states_per_eV_per_atom_in_ranges_from_the_fermi_level": {"−1.5 to 0 eV": 1.08, "−0.3 to 0 eV": 0.69, "0 to 0.3 eV": 0.45, "0 to 1.5 eV": 0.39}, "shares_at_the_fermi_level_percent": {"Pt 5d": 62, "Pd 4d": 14, "Zr 4d": 8, "the rest": 15}, "states_at_the_fermi_level_per_eV_per_atom_of_its_element": {"Zr 4d": 0.28, "Pd 4d": 0.49, "Pt 5d": 0.53}}, "ground_state": {"method": "r²SCAN", "program": "our DFT code", "energy_above_hull_meV_per_atom": 11, "magnetic_order": "none"}, "notes_on_the_results": {"notes": ["Within 1.5 eV of the Fermi level the density of states, per eV and atom and averaged over about 0.1 eV, is highest (1.44) at −0.95 eV. Within 1.5 eV of the Fermi level it is lowest (0.31) at +0.90 eV."]}, "run_times": {"this_property": ["Our DFT code, r²SCAN single point with density of states (12 atoms, 500 k-points, 2,592-point k-mesh for the density of states): 50 s on 16 vCPUs (AMD EPYC)."]}}